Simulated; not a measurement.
{"formula": "Y4Ru2Pd", "space_group": "R-3m", "property": "Mössbauer parameters", "of": {"nucleus": "99Ru"}, "method": {"name": "r²SCAN", "program": "dft", "known_error": "In our tests its isomer shifts missed 11 measured ones by 0.06 mm/s on average, of a range of 1.9."}, "notes": ["The parameters are for atoms at rest. Velocities are for the γ ray of 89.4 keV. The coupling is eQVzz, for the excited level's tabulated quadrupole moment Q of +231 mb (Stone, IAEA, INDC(NDS)-0833, 2021).", "The isomer shift is against Ru metal, from the density at the nucleus by a straight line that is fitted to the measured shifts of 11 sites. Four of those are complex ions, which we calculated in salts of our own choice. We haven't compared this nucleus's calculated couplings with measured ones."], "structure": {"cell": {"a": 4.822, "c": 23.515}, "sites": [["Y", "6c", 0, 0, 0.1275], ["Y", "6c", 0, 0, 0.3781], ["Ru", "6c", 0, 0, 0.2519], ["Pd", "3a", 0, 0, 0]], "relaxed_in": "r²SCAN", "starting_structure": "a calculated one from the Alexandria database"}, "values": {"sites": {"Ru": {"isomer_shift_mm_per_s": 0.19, "quadrupole_coupling_mm_per_s": -0.01, "Vzz_1e21_V_per_m2": -0.13, "asymmetry": 0, "Vzz_axis": "along c (towards a neighbouring Y)"}}}, "ground_state": {"method": "r²SCAN", "program": "dft", "energy_above_hull_meV_per_atom": 61, "magnetic_order": "none"}, "notes_on_the_results": {"notes": ["By Löwdin's projections, Ru's d orbitals hold 7.67 electrons, and dxy + dx²−y² − (dxz + dyz)/2 − dz² is 0.00, with z along the axis of Vzz. These counts move charge from anions to cations, so they compare only between sites with like neighbours, and to about 0.03 electron. A positive imbalance makes Vzz more positive, but uneven p orbitals, which aren't counted, often outweigh it."]}, "run_times": {"this_property": ["r²SCAN single point with electric field gradients (7 atoms, 2,916 k-points): 14 s on 16 vCPUs (AMD EPYC).", "r²SCAN single point with electric field gradients (7 atoms, 1,323 k-points): 24 s on 4 vCPUs (AMD EPYC).", "r²SCAN single point (7 atoms, 500 k-points): 16 s on 4 vCPUs (AMD EPYC).", "Together these used 6.4 vCPU-minutes."]}}